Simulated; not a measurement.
{"reaction": "ReCp(CO)2(SMe2) → ReCp(CO)2 + Me2S", "what": "Loss of SMe2 from dicarbonyl(cyclopentadienyl)(dimethyl sulfide)rhenium as a neutral molecule, in the gas", "ligands": {"Cp": "cyclopentadienyl", "CO": "carbonyl", "SMe2": "dimethyl sulfide"}, "about": "Each species is calculated as one uncharged molecule in vacuum, in its lowest form found, whatever its form in a real solid, liquid or vapour. Molecules are chosen to fill series, and some have never been made.", "series": ["Loss of L from ReCp(CO)2L as a neutral molecule, in the gas"], "method": {"program": "The DFT code, in Gaussian basis sets, with all electrons and scalar relativity (X2C).", "structures": "Shapes, conformers and spins were searched with the learned potential OrbMol-v2. The lowest few of each spin were then relaxed in PBE0-D3(BJ), which also gave the harmonic vibrations. That used x2c-TZVPPall on C and H, and the energies' basis on other atoms.", "energies": "Single points on those structures, each with a search for lower electronic states, in x2c-TZVPPall (quadruple zeta from K on) with added diffuse functions, and with no counterpoise correction. Open shells are unrestricted, and so is a singlet where that lowers it. Each species has the spin that is lowest in ωB97M-V, which is the main method. ωB97M(2) is a double hybrid. Its second-order term can fail badly for a partly filled d shell, above all in the first row.", "CCSD(T)": "On restricted Hartree–Fock orbitals, in x2c-TZVPPall, plus MP2's change on going to x2c-QZVPPall with added diffuse functions. Hf to Hg instead have cc-pwCVTZ-PP and cc-pwCVQZ-PP, with core potentials. The valence is correlated, with any shells just under it, and the rest is frozen. It isn't extrapolated to a complete basis.", "thermal_terms": "An ideal gas at 1 bar, of rigid rotors with PBE0-D3(BJ)'s unscaled harmonic vibrations. The entropy of modes under about 100 cm⁻¹ is damped by Grimme's formula. Only one conformer counts, so entropies and free energies of floppy molecules are rough. All the methods share these terms, and the spin–orbit shift.", "charges_and_bond_orders": "Intrinsic charges and spin populations come from the DFT code's own form of intrinsic atomic orbitals, and bond orders are Wiberg–Mayer indices in similar orbitals.", "spin_orbit_coupling": "Its shift is that of self-consistent two-component PBE0, in a triple-zeta basis with spin–orbit core potentials on heavy atoms. A light degenerate radical has its first-order lowering instead, and a free F, Cl or Br atom has its hydride's shift plus that lowering (an atom's from the DFT code's built-in PBE atom)."}, "check_against_measurements": "This reaction counts as unchecked, as the check had too few cases like it. On 25 measured binding enthalpies of neutral ligands (mostly CO on transition metals, and amines and ethers on group 13), ωB97M-V is off by a mean of 13 kJ/mol (12%), and misses the marks that were set beforehand.", "check_of_the_search": "Of 139 random reactions that were searched again, with 2.5 times the effort and other random starts, 0 of 263 species and 2 of 32 saddles came out over 4 kJ/mol lower. The largest fall in a barrier was 41 kJ/mol (13%). The reaction enthalpies moved by a mean of 0.1 kJ/mol (0.04%). That leaves out 1 whose repeat hadn't ended.", "products_less_reactants": {"enthalpy_at_298_K_kJ_per_mol": {"ωB97M-V": 200.7, "PBE0-D3(BJ)": 210.1, "r²SCAN-D4": 208.6, "ωB97M(2)": 217.7, "CCSD(T)": 207.2}, "agreement": "The 5 values agree on its sign. They span 17 kJ/mol, or 8% of ωB97M-V's.", "its_parts_kJ_per_mol": {"ωB97M-V electronic energy": 211.7, "spin–orbit shift": -4.3, "PBE0-D3(BJ) zero-point energy": -6.9, "heating to 298 K": 0.2}, "PBE0-D3(BJ)_entropy_at_298_K_J_per_mol_K": 174, "ωB97M-V_Gibbs_energy_at_1_bar_kJ_per_mol": {"298 K": 149, "500 K": 112, "700 K": 76}, "D3(BJ)_dispersion's_part_of_PBE0's_value_kJ_per_mol": 24.7}, "the_broken_bond_in_PBE0-D3(BJ)": {"ligand": "SMe2", "distances_Å": {"Re–S": 2.356}, "bond_order": 0.58, "relaxed_force_constant_N_per_m": 173, "ligand's_intrinsic_charge_e": 0.31, "ligand's_Bader_charge_e": 0.1, "electronic_energy_to_part_the_unrelaxed_fragments_kJ_per_mol": 229, "their_relaxation_afterwards_kJ_per_mol": {"the rest": -7, "the ligand": -1}}, "ceilings_on_the_rate": {"method": "A rough ceiling, as no path was searched: the equilibrium constant, times the rate at which the two products would rejoin if every collision of hard spheres 5 Å across did so, and at most kT/h. A barrier to rejoining, a change of spin or the need to line up makes the real rate lower, perhaps by powers of ten. It's the forward rate alone, in the high-pressure limit, so a small molecule at a reactor's pressure can be far slower, and a surface far faster. The rates aren't checked against measurements, and an error of 10 kJ/mol changes one 8-fold at 300 °C. The methods share their entropies, whose error can be tenfold too, and isn't in the spread.", "200 °C": {"log10_of_the_rate_per_s": {"ωB97M-V": -3.2, "PBE0-D3(BJ)": -4.2, "r²SCAN-D4": -4.0, "ωB97M(2)": -5.1, "CCSD(T)": -3.9}, "spread_across_methods_in_powers_of_ten": 1.9, "in_ωB97M-V": {"set_by": "the products' parting", "ΔH_kJ_per_mol": 198, "log10_of_the_prefactor_of_exp(−ΔH/RT)_per_s": 18.7}}, "300 °C": {"log10_of_the_rate_per_s": {"ωB97M-V": 0.7, "PBE0-D3(BJ)": -0.2, "r²SCAN-D4": 0.0, "ωB97M(2)": -0.9, "CCSD(T)": 0.1}, "spread_across_methods_in_powers_of_ten": 1.6, "in_ωB97M-V": {"set_by": "the products' parting", "ΔH_kJ_per_mol": 197, "log10_of_the_prefactor_of_exp(−ΔH/RT)_per_s": 18.6}}, "400 °C": {"log10_of_the_rate_per_s": {"ωB97M-V": 3.4, "PBE0-D3(BJ)": 2.6, "r²SCAN-D4": 2.8, "ωB97M(2)": 2.1, "CCSD(T)": 2.9}, "spread_across_methods_in_powers_of_ten": 1.3, "in_ωB97M-V": {"set_by": "the products' parting", "ΔH_kJ_per_mol": 195, "log10_of_the_prefactor_of_exp(−ΔH/RT)_per_s": 18.5}}}, "species": [{"species": "ReCp(CO)2(SMe2)", "name": "dicarbonyl(cyclopentadienyl)(dimethyl sulfide)rhenium", "formula": "C9H11O2ReS", "spin": "singlet", "spins_tried": ["singlet", "triplet", "quintet"], "starts_relaxed": {"by the learned potential": 46, "by DFT, until clearly higher": 9}, "in_PBE0-D3(BJ)": {"bonds_to_the_centre": [{"ligand": "Cp", "count": 1, "binds": "by 5 of its 5 possible donor atoms", "distances_Å": {"Re–C": [2.25, 2.256, 2.303, 2.305, 2.309]}, "sum_of_those_bonds'_orders": 1.34, "ligand's_intrinsic_charge_e": -0.34}, {"ligand": "CO", "count": 2, "distances_Å": {"Re–C": 1.89}, "bond_order": 1.26, "relaxed_force_constant_N_per_m": 414, "ligand's_intrinsic_charge_e": -0.2}, {"ligand": "SMe2", "count": 1, "distances_Å": {"Re–S": 2.356}, "bond_order": 0.58, "relaxed_force_constant_N_per_m": 173, "ligand's_intrinsic_charge_e": 0.31}], "angles_degrees": {"C–Re–C": [89], "C–Re–Cp": [126], "C–Re–S": [91, 93], "Cp–Re–S": [121]}, "centre's_charge_e": {"intrinsic": 0.45, "Bader": 1.1}, "dipole_moment_D": 4.28, "highest_filled_level_eV": -5.64, "orbital_gap_eV": 5.26, "zero_point_energy_kJ_per_mol": 473.2, "entropy_at_298_K_J_per_mol_K": 507, "strongest_harmonic_infrared_bands_[cm⁻¹,km/mol]": [[821, 30], [1044, 30], [1980, 1133], [2036, 911], [3057, 34]], "atoms_Å": "Re 0.000 0.000 0.000; C 1.771 -1.077 1.004; C 2.077 -0.802 -0.365; C 2.100 0.608 -0.530; C 1.816 1.215 0.732; C 1.595 0.165 1.661; H 1.698 -2.053 1.457; H 2.291 -1.534 -1.127; H 2.327 1.131 -1.446; H 1.790 2.271 0.945; H 1.339 0.295 2.702; C -0.806 1.105 -1.304; O -1.244 1.799 -2.121; C -0.945 -1.471 -0.707; O -1.470 -2.405 -1.149; C -3.252 0.877 0.741; S -1.694 0.507 1.558; C -2.214 -0.999 2.401; H -3.515 0.067 0.062; H -3.108 1.794 0.174; H -4.028 1.022 1.492; H -1.345 -1.383 2.932; H -2.548 -1.737 1.673; H -3.007 -0.766 3.113"}}, {"species": "ReCp(CO)2", "name": "dicarbonyl(cyclopentadienyl)rhenium", "formula": "C7H5O2Re", "spin": "singlet", "spins_tried": ["singlet", "triplet", "quintet"], "electronic_energies_of_other_low_spins_over_this_one_kJ_per_mol": {"triplet": {"ωB97M-V": 24.9, "PBE0-D3(BJ)": 25.3, "r²SCAN-D4": 21.1, "ωB97M(2)": 41.5}}, "starts_relaxed": {"by the learned potential": 58, "by DFT, until clearly higher": 3}, "in_PBE0-D3(BJ)": {"bonds_to_the_centre": [{"ligand": "Cp", "count": 1, "binds": "by 5 of its 5 possible donor atoms", "distances_Å": {"Re–C": [2.175, 2.175, 2.283, 2.284, 2.301]}, "sum_of_those_bonds'_orders": 1.75, "ligand's_intrinsic_charge_e": -0.24}, {"ligand": "CO", "count": 2, "distances_Å": {"Re–C": 1.898}, "bond_order": 1.25, "relaxed_force_constant_N_per_m": 385, "ligand's_intrinsic_charge_e": -0.16}], "angles_degrees": {"C–Re–C": [91], "C–Re–Cp": [124]}, "centre's_charge_e": {"intrinsic": 0.55, "Bader": 1.07}, "dipole_moment_D": 4.25, "highest_filled_level_eV": -6.11, "orbital_gap_eV": 3.31, "zero_point_energy_kJ_per_mol": 267.4, "entropy_at_298_K_J_per_mol_K": 398, "strongest_harmonic_infrared_bands_[cm⁻¹,km/mol]": [[532, 24], [623, 38], [818, 29], [2007, 1352], [2065, 1058]], "atoms_Å": "Re 0.000 0.000 0.000; C 1.461 1.336 -0.900; C 1.381 1.757 0.468; C 1.803 0.665 1.265; C 2.205 -0.408 0.432; C 1.969 -0.001 -0.923; H 1.239 1.939 -1.766; H 1.062 2.723 0.824; H 1.810 0.649 2.345; H 2.612 -1.351 0.756; H 2.194 -0.573 -1.808; C -1.444 0.913 -0.826; O -2.233 1.532 -1.396; C -0.480 -1.622 -0.862; O -0.664 -2.595 -1.454"}}, {"species": "Me2S", "name": "dimethyl sulfide", "formula": "C2H6S", "smiles": "CSC", "spin": "singlet"}], "run_times": ["search over shapes, conformers and spins, with the learned potential OrbMol-v2, 3 runs (9 to 24 atoms): 14 to 241 s each on 4 vCPUs (AMD EPYC).", "PBE0-D3(BJ) relaxations and vibrations, in the DFT code (24 atoms): 2,032 s on 16 vCPUs (AMD EPYC).", "single points in four functionals, with PBE0's charges and bond orders, in the DFT code (24 atoms): 250 s on 16 vCPUs (AMD EPYC).", "PBE0-D3(BJ) relaxations and vibrations, in the DFT code (15 atoms): 1,970 s on 8 vCPUs (AMD EPYC).", "single points in four functionals, with PBE0's charges and bond orders, in the DFT code, 2 runs (15 atoms): 318 to 714 s each on 8 vCPUs (AMD EPYC).", "PBE0-D3(BJ) relaxations and vibrations, in the DFT code (9 atoms): 12 s on 4 vCPUs (AMD EPYC).", "single points in four functionals, with PBE0's charges and bond orders, in the DFT code (9 atoms): 29 s on 4 vCPUs (AMD EPYC).", "PBE0 single points without and with spin–orbit coupling, in the DFT code, 2 runs (15 to 24 atoms): 28 to 66 s each on 8 vCPUs (AMD EPYC, Intel Xeon).", "CCSD(T) in a triple-zeta basis, and MP2 in a quadruple-zeta one, in the DFT code (24 atoms): 62 s on one H200.", "CCSD(T) in a triple-zeta basis, and MP2 in a quadruple-zeta one, in the DFT code (15 atoms): 425 s on 32 vCPUs (AMD EPYC).", "PBE0 single points without and with spin–orbit coupling, in the DFT code (9 atoms): 4 s on 4 vCPUs (AMD EPYC).", "CCSD(T) in a triple-zeta basis, and MP2 in a quadruple-zeta one, in the DFT code (9 atoms): 10 s on 8 vCPUs (AMD EPYC).", "PBE0-D3(BJ) single points of the two unrelaxed fragments, in the DFT code (15 atoms): 58 s on 8 vCPUs (AMD EPYC)."]}